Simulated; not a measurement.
{"formula": "MgCoIn5", "space_group": "P4/mmm", "property": "relaxed structure and formation energy", "method": {"name": "r²SCAN", "program": "dft", "known_error": "On magnetic metals in our tests, it missed measured formation enthalpies by 0.08 eV per atom and volumes by 2% on average. Its competing phases and elements may have used any of our builds. Put on one zero, their energies agreed within 0.13 meV per atom in nine of ten, but about one magnetic run in fifty ended in another state."}, "notes": ["A learned potential took the relaxation's first steps, and DFT finished it. No distortion of lower symmetry was looked for, except any that an order of spins or orbitals brings, so the crystal may be unstable against one.", "The hull is built from a list of measured and predicted phases of these elements, in the same method. Most of those were relaxed by a learned potential and then loosely by DFT, which in a few left the potential's cell as it was.", "In our tests the cohesive energies of 22 transition metals missed by 0.4 eV per atom on average, and a compound carries its elements' errors in proportion.", "The states at the Fermi level are averaged over about 0.1 eV.", "A label such as In1 counts that element's sites, in the structure's order.", "The formation energy is relative to hcp Mg, ferromagnetic fcc Co (lower in r²SCAN than its usual form) and tetragonal In.", "Our list of phases has no other structure of this formula, so none was compared.", "r²SCAN puts the magnetic metals Cr, Fe and Co too low in energy beside many of their compounds, so one that has been made can seem unstable, most of all where that element is among its competing phases. In our tests, the formation energies of CoSb, Co₂P, Zr₂Co, HfCo₂, FeGe, FeSi and Cr₃Si lay about 0.1 to 0.2 eV per atom above measured ones, but those of Pt's alloys with Cr or Fe (CrPt₃, FePt, FePt₃ and Fe₃Pt) lay about as far below.", "r²SCAN can give a metal moments that are too large, or that the real one lacks, and can choose the wrong order."], "structure": {"cell": {"a": 4.492, "c": 7.584}, "sites": [["Mg", "1a", 0, 0, 0], ["Co", "1b", 0, 0, 0.5], ["In", "1c", 0.5, 0.5, 0], ["In", "4i", 0, 0.5, 0.3037]], "relaxed_in": "r²SCAN", "before_relaxation": {"source": "a calculated one from the Alexandria database", "space_group": "P4/mmm", "cell": {"a": 4.509, "c": 7.741}, "sites": [["Mg", "1a", 0, 0, 0], ["Co", "1b", 0, 0, 0.5], ["In", "1c", 0.5, 0.5, 0], ["In", "4i", 0, 0.5, 0.3063]]}}, "values": {"formation_energy_eV_per_atom": 0.014, "energy_above_hull_meV_per_atom": 71, "cohesive_energy_eV_per_atom": 2.62, "band_gap_eV": 0.0, "states_at_fermi_level_per_eV_per_atom": 0.39, "unenhanced_sommerfeld_coefficient_mJ_per_K2_per_mol_of_atoms": 0.92, "density_g_per_cm3": 7.13, "volume_Å3_per_atom": 21.86, "magnetic_order": "antiferromagnetic", "kind_of_order_is_decided_in_this_method": true, "net_moment_μB_per_formula_unit": 0.0, "dimensions_of_bonding": 3, "is_polar": false, "nearest_neighbours_Å": {"Co–In": 2.69, "Mg–In": 3.18}, "neighbours": {"Mg": "12 In (4 at 3.18 and 8 at 3.22 Å) [cuboctahedron]", "Co": "8 In at 2.69 Å [cube]", "In1": "4 Mg at 3.18 Å and 8 In at 3.22 Å [cuboctahedron]", "In2": "2 Co at 2.69 Å (113° apart), 7 In (1 at 2.98, 4 at 3.18 and 2 at 3.22 Å) and 2 Mg at 3.22 Å"}, "shortest_distances_of_other_pairs_Å": {"Mg–Co": 3.79}, "lowest_mixture_of_other_formulas": [{"formula": "MgCo2In5", "space_group": "P4_2/m", "share_of_atoms": 0.571, "formation_energy_eV_per_atom": -0.057, "structure_is_by_analogy": true}, {"formula": "Mg2In5", "space_group": "P4/mbm", "share_of_atoms": 0.25, "formation_energy_eV_per_atom": -0.096, "structure_is_by_analogy": true}, {"formula": "In", "share_of_atoms": 0.179}], "energy_above_that_mixture_meV_per_atom": 71}, "run_times": {"relaxation_and_ground_state": ["The learned potential PET-OMat, first guess at the structure, which DFT may not use (7 atoms): 9 s on 4 vCPUs (Intel Xeon).", "r²SCAN single point, 9 runs: from 6 s (7 atoms, 192 k-points, light settings) to 28 s (14 atoms, 128 k-points, spin-polarised, light settings) on 4 vCPUs (Intel Xeon), summing to 2.6 min.", "r²SCAN single point, 2 runs (14 atoms, spin-polarised): 13 s (128 k-points, light settings) and 14 s (288 k-points) on 16 vCPUs.", "r²SCAN relaxation, 2 runs (spin-polarised): 9 s (7 atoms, 294 k-points, 5 steps) and 9 s (14 atoms, 150 k-points, 4 steps) on 16 vCPUs (AMD EPYC).", "r²SCAN single point with band energies (14 atoms, 288 k-points, bands at 98 k-points, spin-polarised): 23 s on 16 vCPUs (Intel Xeon).", "Together these used 29 vCPU-minutes."]}}